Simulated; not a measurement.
{"formula": "Pb7O4(BO3)Br3", "space_group": "C2/c", "property": "relaxed structure and ground state", "method": {"name": "HSEsol", "program": "dft", "in_general": "The crystal is relaxed with density functional theory in a plane-wave PAW code, using HSEsol, a hybrid of PBEsol with a quarter of exact exchange at short range, with spin. DFT starts from a learned potential's guess (PET-MAD or PET-OMat) where that lies near the starting structure, and from the starting structure too where the guess goes far. A few collinear magnetic orders are tried wherever a moment survives, and the relaxation keeps the starting symmetry unless such an order lowers it. All this is at 0 K, for perfectly ordered crystals, without zero-point energy, spin–orbit coupling, a Hubbard U or long-range dispersion forces. Here r²SCAN relaxes each crystal first and searches its magnetic orders. HSEsol then relaxes it again on a coarser k-mesh, and its energy is corrected to the usual mesh by the change that r²SCAN shows between the two. In HSE06, where we tested it, that leaves an error of about 2 meV per atom in an insulator, and up to 20 in a metal. Where both functionals give a crystal no moments and a gap of over 0.15 eV, and r²SCAN shows that the coarser mesh displaces its structure, that is corrected in the same way.", "caveats": ["Spin–orbit coupling, which is left out, may narrow this gap. In our tests on 186 insulators with lead, pooled over methods from PBE and r²SCAN to hybrids and G₀W₀, it took 0.3 eV off the gap in the median, and up to 1.4.", "HSEsol keeps HSE06's screening length, which HSE06's authors chose partly by its agreement with 13 solids' measured band gaps, and this crystal may have been among them."]}, "values": {"volume_Å3_per_atom": 20.92, "density_g_per_cm3": 7.99, "formation_energy_eV_per_atom": -1.327, "band_gap_eV": 2.68, "least_direct_gap_eV": 2.73, "magnetic_order": "none"}, "structure": {"cell": {"a": 16.186, "b": 8.841, "c": 21.262, "beta": 98.03}, "sites": [["Pb", "8f", 0.0323, 0.1528, 0.9479], ["Pb", "8f", 0.0387, 0.2401, 0.1142], ["Pb", "8f", 0.1117, 0.4606, 0.5144], ["Pb", "8f", 0.1145, 0.3677, 0.6816], ["Pb", "8f", 0.1412, 0.2316, 0.2834], ["Pb", "8f", 0.1893, 0.0652, 0.5768], ["Pb", "8f", 0.2301, 0.1668, 0.855], ["B", "8f", 0.2173, 0.0029, 0.7138], ["O", "8f", 0.0157, 0.347, 0.0188], ["O", "8f", 0.0647, 0.0452, 0.0498], ["O", "8f", 0.1018, 0.2608, 0.5881], ["O", "8f", 0.1427, 0.4233, 0.123], ["O", "8f", 0.1903, 0.1088, 0.1711], ["O", "8f", 0.2287, 0.0318, 0.2777], ["O", "8f", 0.2317, 0.1461, 0.6937], ["Br", "4c", 0.25, 0.25, 0], ["Br", "4e", 0, 0.9637, 0.25], ["Br", "8f", 0.0751, 0.4622, 0.8496], ["Br", "8f", 0.1694, 0.1405, 0.4158]], "relaxed_in": "HSEsol", "starting_structure": "a measured one from the Crystallography Open Database", "before_relaxation": {"space_group": "C2/c", "cell": {"a": 16.197, "b": 8.928, "c": 21.278, "beta": 97.88}, "sites": [["Pb", "8f", 0.0327, 0.1523, 0.9465], ["Pb", "8f", 0.0384, 0.2387, 0.1143], ["Pb", "8f", 0.1122, 0.4602, 0.5144], ["Pb", "8f", 0.1144, 0.3654, 0.6833], ["Pb", "8f", 0.1393, 0.2347, 0.2827], ["Pb", "8f", 0.1901, 0.0647, 0.5756], ["Pb", "8f", 0.2295, 0.1655, 0.8533], ["B", "8f", 0.2165, 0.0036, 0.716], ["O", "8f", 0.0158, 0.3455, 0.0181], ["O", "8f", 0.066, 0.0442, 0.0491], ["O", "8f", 0.1024, 0.2611, 0.5892], ["O", "8f", 0.1428, 0.4212, 0.1253], ["O", "8f", 0.1899, 0.1037, 0.1706], ["O", "8f", 0.2286, 0.0388, 0.279], ["O", "8f", 0.2336, 0.1463, 0.6986], ["Br", "4c", 0.25, 0.25, 0], ["Br", "4e", 0, 0.9516, 0.25], ["Br", "8f", 0.0765, 0.4611, 0.8505], ["Br", "8f", 0.1693, 0.1418, 0.417]]}}, "measured": ["Measured at an unlisted temperature: a = 16.197 Å, b = 8.928 Å, c = 21.278 Å and β = 97.88° (Dong et al., Inorganic Chemistry, 2013; COD 4336254). The relaxed volume is 1.1% smaller. In the measured cell, the relaxed fractional coordinates put every atom within 0.11 Å of its measured place."], "notes_on_the_results": {"notes": ["Relaxed Pb₇O₄(BO₃)Br₃: space group C2/c, 72 atoms in the primitive cell, 20.92 Å³ per atom, 7.99 g/cm³", "Neighbours: Pb1 has 4 O (1 at 2.33, 2 at 2.36 and 1 at 2.40 Å), 3 Br (1 at 3.54, 1 at 3.57 and 1 at 3.65 Å) and 7 Pb at 3.61 to 3.87 Å [1 more Br at 4.29 Å]. Pb2 has 4 O (3 at 2.22 to 2.32 and 1 at 2.83 Å), 3 Br (1 at 3.36, 1 at 3.45 and 1 at 3.90 Å) and 9 Pb at 3.61 to 3.92 Å [1 more Br at 4.46 Å]. Pb3 has 4 O (2 at 2.31, 1 at 2.38 and 1 at 2.51 Å) and 2 Br at 3.44 and 3.54 Å [2 more Br at 3.72 to 3.75 Å]. Pb4 has 4 O (1 at 2.18, 1 at 2.31 and 2 at 2.71 Å, the nearest two 82° apart), 3 Br (1 at 3.16, 1 at 3.81 and 1 at 3.86 Å) and 5 Pb at 3.64 to 3.88 Å [1 more Br at 4.31 Å]. Pb5 has 3 O (1 at 2.28, 1 at 2.31 and 1 at 2.84 Å, the nearest two 80° apart) and 3 Br (1 at 2.90 and 2 at 3.30 Å). Pb6 has 4 O at 2.24 to 2.58 Å and 3 Br (1 at 3.44, 1 at 3.45 and 1 at 3.46 Å) [1 more Br at 4.02 Å]. Pb7 has 3 O (1 at 2.20, 1 at 2.40 and 1 at 2.47 Å) and 3 Br (1 at 3.14, 1 at 3.22 and 1 at 3.61 Å) [1 more O at 3.44 Å]. B has 3 O (2 at 1.37 and 1 at 1.38 Å). O1, O2 and O3 have 4 Pb at 2.18 to 2.40 Å. O4 has 4 Pb at 2.20 to 2.51 Å. O5 has 1 B at 1.37 Å and 4 Pb (2 at 2.47 to 2.52 and 2 at 2.83 to 2.84 Å). O6 has 1 B at 1.38 Å and 3 Pb (1 at 2.28, 1 at 2.40 and 1 at 2.71 Å). O7 has 1 B at 1.37 Å and 3 Pb (1 at 2.31, 1 at 2.58 and 1 at 2.71 Å). Br1 has 8 Pb (2 at 3.14, 4 at 3.44 and 2 at 3.65 Å). Br2 has 6 Pb (2 at 3.30, 2 at 3.86 and 2 at 3.90 Å, the nearest two 88° apart). Br3 has 6 Pb at 3.16 to 3.61 Å. Br4 has 6 Pb at 2.90 to 3.54 Å. The shortest Pb–B distance is 2.92 Å.", "Formation energy: −1.327 eV per atom, from fcc Pb (space group Fm-3m), α-rhombohedral B (space group R-3m), O₂ molecules and solid Br₂ (space group Cmce).", "Magnetism: no moments.", "r²SCAN had relaxed the crystal to 21.82 Å³ per atom.", "Band gap (HSEsol): 2.68 eV, indirect, from a point near k = (0, 0.35, 0) to Γ. At their nearest, the two edges' k-points lie 0.25 Å⁻¹ apart. The least direct gap is 2.73 eV, at Γ. Spin–orbit coupling, which is left out, may narrow this gap. In our tests on 186 insulators with lead, pooled over methods from PBE and r²SCAN to hybrids and G₀W₀, it took 0.3 eV off the gap in the median, and up to 1.4. On this structure r²SCAN's gap is 2.28 eV, and its least direct gap is 2.32 eV. Here k is in the reciprocal axes of the conventional cell."]}, "run_times": {"this_calculation": ["The learned potential PET-MAD, first guess at the structure, which DFT may not use (72 atoms): 17 s on 4 vCPUs (AMD EPYC).", "r²SCAN single point, 3 runs (72 atoms): from 24 s (4 k-points) to 32 s (30 k-points) on 16 vCPUs (AMD EPYC), summing to 84 s.", "r²SCAN relaxation, 2 runs (72 atoms): 48 s (30 k-points, 2 steps) and 90 s (9 k-points, 10 steps) on 16 vCPUs.", "HSEsol relaxation (72 atoms, 4 k-points, 9 steps): 50 min on 32 vCPUs (AMD EPYC).", "r²SCAN single point with band energies, 2 runs (72 atoms, 9 k-points): 37 s (bands at 13 k-points) and 69 s (bands at 32 k-points) on 16 vCPUs (AMD EPYC).", "HSEsol single point with band energies (72 atoms, 4 k-points, bands at 1 k-point): 27 min on 32 vCPUs (Intel Xeon).", "Together these used 43 vCPU-hours."]}}